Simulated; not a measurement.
{"formula": "C20H19NO4S", "space_group": "P1", "property": "effective masses", "method": {"name": "r²SCAN+rVV10 without spin–orbit coupling or phonons, as the bare bands' conductivity masses, averaged over each edge's carriers at 300 K", "program": "The DFT code and BoltzTraP2 26.3.1"}, "notes": ["A carrier's mass is the harmonic mean over directions.", "The distance to the next band is the least at one k-point, among the states within 0.1 eV of the edge.", "Values are capped at 50 mₑ. A heavier mass is only rough, and the interpolation's noise can make it far too light.", "Coordinates of k are in the reciprocal axes of the conventional cell.", "The remaining notes are on the crystal's structure and ground state.", "In a crystal of molecules, the gap in r²SCAN+rVV10 was typically 35 to 45% narrower than by G₀W₀ in our tests."], "structure": {"cell": {"a": 5.396, "b": 7.996, "c": 10.474, "alpha": 99.94, "beta": 104.63, "gamma": 93.65}, "sites": [["C", "1a", 0, 0, 0], ["C", "1a", -0.0016, 0.171, 0.9581], ["C", "1a", 0.0038, 0.4914, 0.8856], ["C", "1a", 0.0498, 0.0102, 0.1518], ["C", "1a", 0.1447, 0.5199, 0.3109], ["C", "1a", 0.1644, 0.2164, 0.8839], ["C", "1a", 0.1669, 0.3762, 0.848], ["C", "1a", 0.1796, 0.5796, 0.447], ["C", "1a", 0.2253, 0.0754, 0.4498], ["C", "1a", 0.3065, 0.1069, 0.2305], ["C", "1a", 0.3248, 0.5744, 0.2474], ["C", "1a", 0.396, 0.6929, 0.522], ["C", "1a", 0.4231, 0.7531, 0.6673], ["C", "1a", 0.5387, 0.6891, 0.3209], ["C", "1a", 0.5635, 0.2612, 0.5928], ["C", "1a", 0.5763, 0.7471, 0.4581], ["C", "1a", 0.5978, 0.2461, 0.451], ["C", "1a", 0.6744, 0.8517, 0.7527], ["C", "1a", 0.829, 0.2851, 0.9918], ["C", "1a", 0.8331, 0.4446, 0.9565], ["H", "1a", -0.0231, 0.4318, 0.2532], ["H", "1a", 0.0111, 0.6167, 0.86], ["H", "1a", 0.0441, 0.8814, 0.1744], ["H", "1a", 0.041, 0.5408, 0.4984], ["H", "1a", 0.1442, 0.9296, 0.9639], ["H", "1a", 0.295, 0.1273, 0.8571], ["H", "1a", 0.2985, 0.4123, 0.7921], ["H", "1a", 0.2976, 0.5266, 0.1409], ["H", "1a", 0.5118, 0.3861, 0.631], ["H", "1a", 0.6121, 0.3693, 0.4206], ["H", "1a", 0.679, 0.733, 0.2725], ["H", "1a", 0.6892, 0.9784, 0.7268], ["H", "1a", 0.693, 0.2483, 0.0452], ["H", "1a", 0.7306, 0.2325, 0.6655], ["H", "1a", 0.7461, 0.8345, 0.5134], ["H", "1a", 0.7043, 0.5341, 0.9846], ["H", "1a", 0.7617, 0.1789, 0.4376], ["H", "1a", 0.838, 0.7894, 0.7309], ["H", "1a", 0.8966, 0.0684, 0.1888], ["O", "1a", 0.0301, 0.9777, 0.4144], ["O", "1a", 0.2478, 0.7217, 0.7172], ["O", "1a", 0.3489, 0.1353, 0.5803], ["O", "1a", 0.4695, 0.1577, 0.1802], ["N", "1a", 0.3586, 0.1434, 0.3703], ["S", "1a", 0.6834, 0.8739, 0.928]], "relaxed_in": "r²SCAN+rVV10", "starting_structure": "a measured one from the Crystallography Open Database"}, "values": {"electron_mass_mₑ": 5.1, "electron_masses_by_direction_mₑ": {"along a": 1.7, "at 14° from [111]": "over 50", "at 22° from b": "over 50"}, "electron_density_of_states_mass_mₑ": 7.6, "effective_density_of_conduction_states_at_300_K_per_cm3": 5.3e+20, "conduction_bottom_at": "zone-boundary point k = (0.5, −0.5, 0)", "distance_to_the_next_conduction_band_eV": 0.93, "hole_mass_mₑ": 6.3, "hole_masses_by_direction_mₑ": {"at 3° from a": 2.9, "along b": 7.4, "normal to the ab plane": "over 50"}, "hole_density_of_states_mass_mₑ": 5.9, "effective_density_of_valence_states_at_300_K_per_cm3": 3.6e+20, "valence_top_at": "zone-boundary point k = (0.5, 0, 0)", "distance_to_the_next_valence_band_eV": 0.74}, "ground_state": {"method": "r²SCAN+rVV10", "program": "dft", "energy_above_hull_meV_per_atom": 190, "magnetic_order": "none"}, "notes_on_the_results": {"notes": ["Electrons, whose edge lies at the zone-boundary point k = (0.5, −0.5, 0): 1.74 mₑ along a, 92 at 14° from [111] and 550 at 22° from b, with a harmonic mean of 5.10. Their density-of-states mass, with all bands and valleys, is 7.64 mₑ. At the edge's own wavevector, the next band lies 1.02 eV higher. Among the states within 0.1 eV of the edge, that vertical distance falls to about 0.93 eV.", "Holes, whose edge lies at the zone-boundary point k = (0.5, 0, 0): 2.91 mₑ at 3° from a, 7.44 along b and 670 normal to the ab plane, with a harmonic mean of 6.25. Their density-of-states mass, with all bands and valleys, is 5.92 mₑ. At the edge's own wavevector, the next band lies 0.82 eV lower. Among the states within 0.1 eV of the edge, that vertical distance falls to about 0.74 eV."], "on_the_method": {"known_error": "We have no test on crystals of molecules or on bands as narrow as its electrons' and holes', whose masses depend strongly on the functional, and whose real carriers often hop as small polarons."}}, "run_times": {"this_property": ["r²SCAN+rVV10 single point with band energies, 4 runs (45 atoms, 24 k-points): from 22 s (bands at 74 k-points) to 54 s (bands at 320 k-points) on 16 vCPUs (AMD EPYC), summing to 2.6 min.", "BoltzTraP2, band interpolation and Boltzmann transport (45 atoms, 2 bands, 300 irreducible k-points): 2 s on 4 vCPUs (AMD EPYC).", "Together these used 42 vCPU-minutes."]}}